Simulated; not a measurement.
{"formula": "Sc5NiZn4", "space_group": "P4/mmm", "property": "surface energy and work function", "of": {"face": "(1 0 5)", "termination": "Sc5NiZn4, with Sc5NiZn4 at 2.33 Å beneath it as cut"}, "method": {"name": "r²SCAN on a slab", "program": "dft", "known_error": "In our r²SCAN tests, work functions were 0.2 eV too low on average and up to 0.7 (37 faces of 16 crystals), and five elements' mean surface energies within 21% of measurement; compounds' are untested."}, "notes": ["The slab has no spin, so any moment that Ni would take up at the face is left out.", "The surface stress is rough: in our test on one face of a metal, it went from 0.8 to 1.9 N/m with the mesh and the thickness.", "The cut breaks 20.9 Sc–Zn (2.87 to 2.88 Å), 13.1 Sc–Sc (3.01 to 3.39 Å), 5.2 Sc–Ni (2.77 Å), 5.2 Zn–Zn (3.28 Å) and 2.6 Ni–Zn (3.22 Å) bonds per nm², for the two new faces together.", "The slab is bare and stoichiometric. A learned potential (PET-OMat) chose its cut and starting positions, from which r²SCAN relaxed it, with its middle held. A reconstruction may have been missed, and no other thickness was tried."], "values": {"surface_energy_J_per_m2": 1.42, "work_function_eV": 3.83, "tensile_surface_stress_averaged_over_directions_N_per_m": 1.5, "outer_atoms_move_out_from_slab_middle_A": {"Sc": {"least": -0.01, "greatest": 0.14}, "Zn": -0.04, "Ni": -0.4}}, "structure": {"cell": {"a": 3.283, "c": 16.571}, "sites": [["Sc", "1a", 0, 0, 0], ["Sc", "2g", 0, 0, 0.2043], ["Sc", "2g", 0, 0, 0.4092], ["Ni", "1d", 0.5, 0.5, 0.5], ["Zn", "2h", 0.5, 0.5, 0.1022], ["Zn", "2h", 0.5, 0.5, 0.306]], "relaxed_in": "r²SCAN", "starting_structure": "a calculated one from the Alexandria database", "slab": {"atoms": 50, "thickness_A": 11.7, "surface_cell": {"a": 3.28, "b": 23.33, "gamma": 90.0}}}, "ground_state": {"method": "r²SCAN", "program": "dft", "energy_above_hull_meV_per_atom": 3, "magnetic_order": "none"}, "run_times": {"this_property": ["The learned potential PET-OMat, first guess at the structure, which DFT may not use (10 atoms): 11 s on 4 vCPUs (Intel Xeon).", "The learned potential PET-OMat, screening and relaxations of candidate slabs, 3 runs (at most 112 atoms): from 36 s (1 face) to 2.7 min (15 faces) on 16 vCPUs, summing to 4.0 min.", "r²SCAN relaxation in a fixed cell, 3 runs (cell with vacuum): from 7 s (10 atoms, 121 k-points, 4 steps) to 2.8 min (50 atoms, 22 k-points, 5 steps) on 16 vCPUs, summing to 3.7 min.", "r²SCAN single point, 5 runs: from 8 s (10 atoms, 1,156 k-points) to 1.7 min (40 atoms, 68 k-points, cell with vacuum) on 16 vCPUs, summing to 4.2 min.", "r²SCAN single point (10 atoms, 289 k-points, cell with vacuum): 97 s on 4 vCPUs (Intel Xeon).", "Together these used 3.3 vCPU-hours.", "These runs were for 3 cuts of its faces together."]}}